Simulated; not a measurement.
{"formula": "MnAl12", "space_group": "Im-3", "property": "lattice thermal conductivity", "of": {"temperature_K": 600}, "method": {"name": "the phonons' Boltzmann equation with three-phonon, four-phonon and isotope scattering but none by electrons or spins, and wave-like tunnelling between branches, on forces from r²SCAN", "program": "The DFT code, phono3py 4.13 and FourPhonon 1.3, with our own scripts for the force constants", "known_error": "In our test on six metals, against the lattice's part in published calculations that have the electrons' scattering, three came within 15% and three were about 2 to 4 times too high, and four carbides and nitrides that we checked for their high values were 4 to 9 times too high."}, "notes": ["The conductivity is a mean over directions, for the perfect lattice as it is at 0 K, whether or not that survives to this temperature.", "The force constants were fitted to the forces in 30 randomly displaced supercells, without the long-range forces of Born charges, which need a gap.", "The forces are those of the antiferromagnetic state that was calculated, at 0 K. Heat that the spins carry is left out, and so is their scattering of phonons. That scattering would lower the lattice's part, above all where the spins are disordered.", "In r²SCAN the crystal has no gap, or one of under 0.1 eV. Heat that electrons carry, which is most of a good metal's, is left out, and so is their scattering of phonons. In our test, InAs, InSb and black phosphorus, whose calculated gaps are under 0.1 eV, came within 13% of their measured conductivities. Cu, TiC and θ-TaN came within 15% of the lattice's part in published calculations that have that scattering, but W was 4 times as high. Al was about 2 to 3.5 times as high as published even without it. TiN, HfN, TaC and NbC, which were checked for their high values, were 4 to 9 times as high as published lattice parts.", "The strongest bonds set the cubic forces' share, which says little of a loosely held atom.", "The carriers' medians are weighted by the heat that each mode carries, and that of the free path needn't be the product of the other two. These medians follow whichever modes still carry the heat, so more scattering can raise them.", "Branches are counted from the lowest at each wavevector.", "The phonons' mesh has 729 wavevectors, and a listed mode's share of the heat is that of all its equivalent wavevectors together. The modes nearest Γ also stand for the longer waves that the mesh misses, so their shares, and those of the lowest frequencies, depend on the mesh.", "Tunnelling between branches is in the conductivity, and is left out of the shares of the heat and of the medians. Tunnelling isn't calculated again for any figure in grains, with one isotope or without four-phonon scattering.", "The grains' walls are taken to scatter every phonon.", "The heat capacity and the diffusivity too are the vibrations' alone.", "The supercells' electrons are smeared by 0.2 eV, which weakens any anomaly that comes from the Fermi surface.", "Wavevectors q are in the reciprocal axes of the conventional cell.", "The remaining notes are on the crystal's structure and ground state.", "r²SCAN can give a metal moments that are too large, or that the real one lacks, and can choose the wrong order."], "values": {"conductivity_W_per_m_K": 3.0, "isotopically_pure_conductivity_W_per_m_K": 3.0, "conductivity_in_100_nm_grains_W_per_m_K": 2.7, "lattice_thermal_diffusivity_mm2_per_s": 1.2, "isochoric_heat_capacity_MJ_per_m3_K": 2.52, "heat_carriers": {"median_free_path_nm": 5.5, "median_speed_km_per_s": 3.5, "median_lifetime_ps": 1.5, "percent_of_heat_capacity_that_carries_half_the_heat": 1.7}, "frequency_below_which_heat_is_carried_cm-1": {"50%": 108, "90%": 264}, "percent_of_heat_by_frequency_cm-1": {"0 to 50": 12, "50 to 100": 36, "100 to 150": 18, "150 to 200": 9, "200 to 250": 12, "250 to 300": 11, "over 300": 2}, "percent_of_heat_by_branch": {"1": 17, "2": 20, "3": 27, "4": 2, "5": 1, "6": 1, "7 to 39": 31}, "modes_that_carry_the_most_heat": [{"branch": 3, "at": "q = (1/9, 1/9, 0)", "equivalent_wavevectors": 12, "frequency_cm-1": 51, "speed_km_per_s": 7.1, "lifetime_ps": 7.1, "percent_of_heat": 9.2}, {"branch": 2, "at": "q = (1/9, 1/9, 0)", "equivalent_wavevectors": 12, "frequency_cm-1": 32, "speed_km_per_s": 4.5, "lifetime_ps": 11, "percent_of_heat": 5.6}, {"branch": 3, "at": "q = (2/9, 1/9, 1/9)", "equivalent_wavevectors": 24, "frequency_cm-1": 87, "speed_km_per_s": 6.8, "lifetime_ps": 2.8, "percent_of_heat": 4.8}, {"branch": 1, "at": "q = (1/9, 1/9, 0)", "equivalent_wavevectors": 12, "frequency_cm-1": 30, "speed_km_per_s": 4.2, "lifetime_ps": 8.3, "percent_of_heat": 3.6}, {"branch": 2, "at": "q = (2/9, 1/9, 1/9)", "equivalent_wavevectors": 24, "frequency_cm-1": 53, "speed_km_per_s": 4.1, "lifetime_ps": 4.0, "percent_of_heat": 2.5}, {"branch": 1, "at": "q = (2/9, 1/9, 1/9)", "equivalent_wavevectors": 24, "frequency_cm-1": 52, "speed_km_per_s": 4.0, "lifetime_ps": 3.5, "percent_of_heat": 2.1}, {"branch": 3, "at": "q = (1/3, 1/9, 2/9)", "equivalent_wavevectors": 24, "frequency_cm-1": 128, "speed_km_per_s": 5.8, "lifetime_ps": 1.6, "percent_of_heat": 1.7}, {"branch": 3, "at": "q = (2/9, 2/9, 0)", "equivalent_wavevectors": 12, "frequency_cm-1": 99, "speed_km_per_s": 6.5, "lifetime_ps": 2.3, "percent_of_heat": 1.7}], "heat_capacity_weighted_anharmonic_linewidth_percent_of_frequency": 3.3, "cubic_forces_at_classical_thermal_displacements_percent_of_harmonic": 26, "four_phonon_percent_of_heat_carrying_phonons_scattering": 13, "tunnelling_percent_of_conductivity": 22}, "structure": {"cell": {"a": 7.457}, "sites": [["Mn", "2a", 0, 0, 0], ["Al", "24g", 0, 0.1868, 0.3042]], "relaxed_in": "r²SCAN", "starting_structure": "a calculated one from the Materials Project"}, "ground_state": {"method": "r²SCAN", "program": "dft", "energy_above_hull_meV_per_atom": 3, "magnetic_order": "antiferromagnetic"}, "notes_on_the_results": {"notes": ["The conductivity would be 14% higher without four-phonon scattering, and 1% higher in the relaxation-time approximation.", "Our own correction for the longest sound waves, which phono3py's mesh samples poorly, gives 8% of the conductivity.", "A separate calculation of its harmonic spectrum, by frozen waves, found no imaginary mode at its own wavevectors."]}, "run_times": {"this_property": ["Drawing of randomly displaced supercells: 2 s on 4 vCPUs (AMD EPYC).", "r²SCAN single point, 34 runs (spin-polarised): from 48 s (78 atoms, 18 k-points) to 3.2 min (130 atoms, 24 k-points) on 16 vCPUs (AMD EPYC), summing to 53 min.", "phono3py and FourPhonon, phonon Boltzmann transport with three-phonon scattering and randomly sampled four-phonon processes, after a fit of force constants to given forces (13 atoms, 729 three-phonon q-points): 2.2 min on 16 vCPUs (AMD EPYC).", "Together these used 15 vCPU-hours."]}}